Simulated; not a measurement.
{"formula": "Sr10Fe5WMo4O30", "space_group": "P-1", "property": "band gap and magnetic moments under pressure", "method": {"name": "r²SCAN+U (U = 2.5 eV on Fe, 3 eV on W and 2.7 eV on Mo), from cells of slightly less and more volume with the shape and atoms relaxed, at 0 K", "program": "dft", "known_error": "In our tests of r²SCAN on nine mostly stiff crystals without moments, the gap's dE/d ln V was on average 1.0 eV from the measured one and its dE/dP 7 meV per GPa, though a soft crystal's error per GPa can be many times that, and those tests say nothing of a magnet's slopes."}, "notes": ["The slopes leave out spin–orbit coupling, which can change them.", "The remaining notes are on the crystal's structure and ground state.", "The crystal's structure is within 0.1 Å of space group C2/m.", "The gap in r²SCAN+U may be too narrow, but a U on Mo or W can also open a gap in a crystal that is really a metal.", "r²SCAN+U can choose the wrong magnetic order, or give one to a crystal that really has none."], "structure": {"cell": {"a": 5.556, "b": 8.025, "c": 14.714, "alpha": 105.81, "beta": 100.77, "gamma": 89.93}, "sites": [["Sr", "2i", 0.0939, 0.348, 0.2021], ["Sr", "2i", 0.0947, 0.8546, 0.2025], ["Sr", "2i", 0.3038, 0.5507, 0.5999], ["Sr", "2i", 0.3046, 0.0493, 0.6004], ["Sr", "2i", 0.4996, 0.7543, 0.9998], ["Fe", "1a", 0, 0, 0], ["Fe", "2i", 0.205, 0.2008, 0.4013], ["Fe", "2i", 0.4006, 0.399, 0.7982], ["W", "1c", 0, 0.5, 0], ["Mo", "2i", 0.195, 0.6999, 0.3998], ["Mo", "2i", 0.4052, 0.9001, 0.8004], ["O", "2i", 0.0504, 0.7579, 0.5104], ["O", "2i", 0.0003, 0.7355, 0.9977], ["O", "2i", 0.0907, 0.8562, 0.7146], ["O", "2i", 0.1356, 0.3439, 0.6853], ["O", "2i", 0.1909, 0.4522, 0.4019], ["O", "2i", 0.1483, 0.4405, 0.8881], ["O", "2i", 0.2463, 0.9596, 0.9131], ["O", "2i", 0.1924, 0.9483, 0.3986], ["O", "2i", 0.3216, 0.5423, 0.0815], ["O", "2i", 0.2825, 0.0595, 0.1208], ["O", "2i", 0.404, 0.6508, 0.8028], ["O", "2i", 0.3404, 0.6413, 0.2875], ["O", "2i", 0.4366, 0.1607, 0.3151], ["O", "2i", 0.4063, 0.1499, 0.799], ["O", "2i", 0.4707, 0.258, 0.5184]], "relaxed_in": "r²SCAN+U (U = 2.5 eV on Fe, 3 eV on W and 2.7 eV on Mo)", "starting_structure": "a calculated one from the Materials Project"}, "values": {"gap_slope_with_pressure_meV_per_GPa": null, "gap_slope_with_log_volume_eV": null, "least_direct_gap_slope_with_log_volume_eV": null, "log_moment_slope_with_log_volume": null, "hydrostatic_bulk_modulus_GPa": null}, "ground_state": {"method": "r²SCAN+U", "program": "dft", "energy_above_hull_meV_per_atom": 1, "band_gap_eV": 0.42, "band_gap_with_spin_orbit_eV": 0.42, "magnetic_order": "antiferromagnetic"}, "notes_on_the_results": {"notes": ["Under pressure the cell's shape doesn't follow smoothly, so the numbers that follow may be far off, and don't count as results. With 2% less and more volume (steps of 0.02 in ln V), and the shape and atoms relaxed, in the same magnetic order, the pressure changes by +3.43 and −3.09 GPa, which is a bulk modulus of 163 GPa. Each 1% of volume changes a by 0.44%, b by 0.24% and c by 0.32%, and the angles too. The r²SCAN+U gap changes by −58 meV when squeezed and by +65 meV when stretched, so dE/d ln V is 3.08 eV and dE/dP is −18.9 meV per GPa. The least direct gap is given no slope, since the cell folds the bands of a smaller one. The integral of the spin density's size, which is 0.54 μB per atom, changes by −0.05% when squeezed and by +0.09% when stretched, so d ln m/d ln V is 0.03."]}, "run_times": {"this_property": ["r²SCAN+U relaxation in a fixed cell, 11 runs (100 atoms, 30 k-points, spin-polarised): from 8.5 min (6 steps) to 21 min (10 steps) on 16 vCPUs (Intel Xeon), summing to 2.7 h.", "r²SCAN+U single point with band energies, 3 runs (100 atoms, 30 k-points, spin-polarised): from 5.0 min (bands at 34 k-points) to 8.9 min (bands at 35 k-points) on 16 vCPUs (Intel Xeon), summing to 20 min.", "Together these used 49 vCPU-hours."]}}